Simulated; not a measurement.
{"material": "PtZn on InAlAs₂(001)", "family": "metallic compounds on III–V and II–VI semiconductors", "design": {"semiconductor": "InAlAs2", "face": "(001)", "contact": "PtZn"}, "name": "PtZn on InAlAs₂(001)", "semiconductor": "InAlAs2", "semiconductor_face": "(001)", "contact": "PtZn", "contact_structure": "relaxed from COD 1522602", "contact_space_group": "P4/mmm", "spin": "none, so any magnetic order is left out", "terminating_element": null, "segregated_element": null, "method": "Periodic cells of alternating semiconductor and contact, each with two interfaces and its own orientation of the contact, which takes the strain. The learned potential PET-MAD chose each cell's endings and arrangement. Our DFT code then relaxed all but the semiconductor's middle in r²SCAN (PAW, 480 eV). A barrier joins r²SCAN's Fermi level to the bulk's HSE06 band edges through the electrostatic potential in that middle, with spin–orbit coupling in the valence edge. It and the interface energy are means of the cell's two interfaces. The interface energy is against the bulk semiconductor and the strained contact, whose strain energy is the learned potential's, at the chemical potentials given, which are in the middle of any range that is left free, and against the pure element for any added atoms. That with no reservoir has each cell at the potentials that favour it least, of those that the two crystals allow with the difference between the two mixed elements held as given. A relaxation has settled once its forces are under 0.12 eV/Å and the next step promises under 0.03 eV, or once they are under 0.35 eV/Å and two steps have gained under 0.03 eV.", "check_against_measurements": {"summary": "This method failed its comparison with measurements on such contacts. Against 47 published barriers of cleanly laid contacts on III–V crystals, nearly all pure metals and two on an antimony-covered face, it was 0.30 eV off (root mean square), and 0.19 eV too low on average. The difference between two contacts on one crystal was 0.22 eV off, which is worse than the 0.17 eV of predicting none, though the difference between two semiconductors under one metal did beat that. These compounds, the ordered alloys and interface energies are unchecked. So these values are this method's, and aren't known to be a real contact's.", "properties": {}}, "notes": ["arsenic's chemical potential is against its layers as r²SCAN relaxed them, which lie much further apart than in grey arsenic", "every interface is clean and at 0 K; the search lets the outer 3 to 4 Å of each crystal mix, which for a reactive metal can take up most or all of the contact, as that may be only 11 Å thick", "the search is short and can miss the lowest arrangement, and the barriers have no image lowering or band bending", "the k-mesh is shifted to leave out the zone's centre, so states at a band's very edge aren't sampled; a negative barrier means that the Fermi level lies in the band, and its size is rough", "VASP supplied the band edges' small steps from the k-mesh to the true extrema, and the spin–orbit shift", "the two mixed elements' chemical potentials differ as the energies of formation of InAs and AlAs do, or as nearly as the contact allows", "InAlAs₂ is an ordered crystal, which stands for the alloy with equal parts"], "caution": "Some of these results are doubtful; see the notes after them.", "electron_barrier_eV": 0.51, "hole_barrier_eV": 0.85, "hse06_band_gap_eV": 1.36, "interface_energy_J_per_m2": 0.64, "interface_energy_with_no_reservoir_J_per_m2": 1.4, "values_are": "means over the cells", "cells_without_a_result": 0, "barrier_standard_error_eV": 0.07, "barrier_standard_error_is": "from the 0.14 eV by which such a contact's cells usually scatter", "chemical_potentials_against_the_elements_eV": {"In": -0.37, "Al": -0.85, "As": -0.37, "Pt": -0.63, "Zn": -0.63}, "cells": [{"contact_face": "(001)", "contact_strains_percent": [2.9, 2.9], "area_angstrom2": 69.1, "formula": "Al19As28In16Pt40Zn32", "electron_barrier_eV": 0.42, "hole_barrier_eV": 0.94, "interface_energy_J_per_m2": 0.61, "rough_electron_barriers_at_the_semiconductors_upper_and_lower_faces_from_the_field_in_its_middle_eV": [0.56, 0.29], "k_mesh": [4, 4, 1], "largest_force_eV_per_angstrom": 0.06, "relaxation_settled": true, "thickest_mixed_layer_angstrom": 0.0, "contact_atoms": 72, "contact_atoms_over_3.6_angstrom_from_the_semiconductors": 49, "structure_from_the_learned_potential": {"lattice_angstrom": [[8.311, 0.0, 0.0], [0.0, 8.311, 0.0], [-0.005, 3.622, 37.779]], "species": ["Pt", "Pt", "Pt", "Pt", "Pt", "Pt", "Pt", "Pt", "Zn", "Zn", "Zn", "Zn", "Zn", "Zn", "Zn", "Zn", "Pt", "Pt", "Pt", "Pt", "Pt", "Pt", "Pt", "Pt", "Al", "Al", "In", "In", "In", "In", "As", "As", "As", "As", "Al", "Al", "Al", "Al", "As", "As", "As", "As", "In", "In", "In", "In", "As", "As", "As", "As", "Al", "Al", "Al", "Al", "As", "As", "As", "As", "In", "In", "In", "In", "As", "As", "As", "As", "Al", "Al", "Al", "Al", "As", "As", "As", "As", "In", "In", "In", "In", "As", "As", "As", "As", "Al", "Al", "Al", "Al", "Al", "Pt", "Pt", "Pt", "Pt", "Pt", "Pt", "Pt", "Pt", "Zn", "Zn", "Zn", "Zn", "Zn", "Zn", "Zn", "Zn", "Pt", "Pt", "Pt", "Pt", "Pt", "Pt", "Pt", "Pt", "Zn", "Zn", "Zn", "Zn", "Zn", "Zn", "Zn", "Zn", "Pt", "Pt", "Pt", "Pt", "Pt", "Pt", "Pt", "Pt", "Zn", "Zn", "Zn", "Zn", "Zn", "Zn", "Zn", "Zn"], "cartesian_positions_angstrom": [[4.166, 6.752, -15.615], [8.322, 2.605, -15.635], [4.165, 2.605, -15.634], [8.32, 6.752, -15.614], [6.244, 4.661, -15.63], [2.088, 4.66, -15.63], [2.088, 0.521, -15.584], [6.244, 0.519, -15.583], [4.164, 4.66, -13.982], [2.087, 6.691, -13.986], [6.243, 6.691, -13.984], [8.32, 4.659, -13.982], [8.322, 0.567, -13.963], [4.166, 0.567, -13.963], [2.087, 2.638, -13.95], [6.243, 2.638, -13.951], [6.245, 0.511, -12.406], [2.089, 0.51, -12.406], [8.322, 6.747, -12.405], [4.166, 6.747, -12.405], [4.166, 2.644, -12.282], [8.321, 2.644, -12.282], [6.242, 4.645, -12.071], [2.086, 4.645, -12.071], [8.32, 4.782, -10.808], [4.164, 4.782, -10.808], [2.08, 7.027, -10.421], [6.236, 7.027, -10.421], [6.239, 2.222, -10.359], [2.083, 2.223, -10.359], [8.308, 6.213, -8.676], [4.153, 6.213, -8.676], [4.16, 2.123, -8.63], [8.316, 2.124, -8.631], [0.007, 0.049, -7.283], [0.0, 4.151, -7.222], [4.163, 8.36, -7.283], [4.156, 4.151, -7.222], [6.241, -0.012, -5.939], [6.234, 4.166, -5.897], [2.085, -0.012, -5.939], [2.078, 4.166, -5.897], [6.233, 6.233, -4.298], [6.233, 2.078, -4.298], [2.078, 6.233, -4.298], [2.078, 2.078, -4.298], [0.0, 6.233, -2.695], [0.0, 2.078, -2.695], [4.156, 6.233, -2.695], [4.156, 2.078, -2.695], [0.0, 0.0, -1.348], [0.0, 4.156, -1.348], [4.156, 8.311, -1.348], [4.156, 4.156, -1.348], [6.233, 0.0, 0.0], [6.233, 4.156, 0.0], [2.078, 0.0, 0.0], [2.078, 4.156, 0.0], [6.233, 6.233, 1.603], [6.233, 2.078, 1.603], [2.078, 6.233, 1.603], [2.078, 2.078, 1.603], [0.0, 6.233, 3.206], [0.0, 2.078, 3.206], [4.156, 6.233, 3.206], [4.156, 2.078, 3.206], [0.0, 0.0, 4.554], [0.0, 4.156, 4.554], [4.156, 8.311, 4.554], [4.156, 4.156, 4.554], [6.233, 0.039, 5.918], [6.233, 4.103, 5.916], [2.077, 0.061, 5.906], [2.078, 4.084, 5.906], [2.079, 6.228, 7.368], [6.23, 6.225, 7.427], [6.23, 2.071, 7.59], [2.073, 2.072, 7.625], [0.027, 6.217, 9.098], [4.127, 6.215, 9.103], [4.175, 2.059, 9.216], [8.283, 2.061, 9.218], [8.2, 4.137, 10.7], [4.264, 4.132, 10.701], [4.267, -0.012, 10.702], [8.198, -0.015, 10.701], [2.076, 6.215, 10.816], [2.076, -0.014, 12.123], [2.076, 4.131, 12.121], [0.031, 2.06, 12.218], [4.125, 2.059, 12.224], [4.196, 6.215, 12.311], [6.23, 4.173, 12.274], [6.23, 8.255, 12.276], [8.27, 6.214, 12.312], [6.234, 2.06, 13.839], [2.076, 2.06, 13.888], [2.078, 6.216, 13.92], [0.022, 0.015, 13.947], [4.132, 0.012, 13.949], [0.021, 4.108, 13.948], [4.132, 4.11, 13.948], [6.232, 6.215, 13.965], [0.012, 6.216, 15.576], [2.079, 4.133, 15.581], [2.079, 8.297, 15.583], [4.147, 6.215, 15.578], [6.235, -0.0, 15.576], [6.235, 4.118, 15.575], [4.166, 2.061, 15.59], [8.305, 2.06, 15.593], [6.236, 6.216, 17.211], [4.16, 4.14, 17.23], [6.235, 2.06, 17.238], [4.16, 8.295, 17.231], [2.078, 6.216, 17.234], [8.31, 4.141, 17.23], [2.08, 2.061, 17.224], [8.31, 8.294, 17.231], [4.162, 6.214, 18.869], [2.081, 4.134, 18.874], [4.157, 2.065, 18.885], [2.081, 8.296, 18.873], [8.311, 6.214, 18.871], [6.237, 4.139, 18.874], [8.317, 2.065, 18.883], [6.237, 8.291, 18.873], [6.236, 6.202, 20.515], [4.159, 4.141, 20.529], [6.237, 2.071, 20.522], [4.159, 8.3, 20.508], [2.082, 6.202, 20.509], [8.314, 4.14, 20.529], [2.081, 2.071, 20.527], [8.314, 8.301, 20.508]]}, "structure_relaxed_in_r2scan": {"lattice_angstrom": [[8.311, 0.0, 0.0], [0.0, 8.311, 0.0], [-0.006, 3.632, 37.878]], "species": ["Pt", "Pt", "Pt", "Pt", "Pt", "Pt", "Pt", "Pt", "Zn", "Zn", "Zn", "Zn", "Zn", "Zn", "Zn", "Zn", "Pt", "Pt", "Pt", "Pt", "Pt", "Pt", "Pt", "Pt", "Al", "Al", "In", "In", "In", "In", "As", "As", "As", "As", "Al", "Al", "Al", "Al", "As", "As", "As", "As", "In", "In", "In", "In", "As", "As", "As", "As", "Al", "Al", "Al", "Al", "As", "As", "As", "As", "In", "In", "In", "In", "As", "As", "As", "As", "Al", "Al", "Al", "Al", "As", "As", "As", "As", "In", "In", "In", "In", "As", "As", "As", "As", "Al", "Al", "Al", "Al", "Al", "Pt", "Pt", "Pt", "Pt", "Pt", "Pt", "Pt", "Pt", "Zn", "Zn", "Zn", "Zn", "Zn", "Zn", "Zn", "Zn", "Pt", "Pt", "Pt", "Pt", "Pt", "Pt", "Pt", "Pt", "Zn", "Zn", "Zn", "Zn", "Zn", "Zn", "Zn", "Zn", "Pt", "Pt", "Pt", "Pt", "Pt", "Pt", "Pt", "Pt", "Zn", "Zn", "Zn", "Zn", "Zn", "Zn", "Zn", "Zn"], "cartesian_positions_angstrom": [[4.166, 6.752, -15.634], [8.322, 2.6, -15.648], [4.162, 2.6, -15.649], [8.318, 6.753, -15.634], [6.242, 4.656, -15.618], [2.086, 4.658, -15.618], [2.086, 0.515, -15.616], [6.242, 0.516, -15.619], [4.162, 4.658, -14.002], [2.086, 6.703, -14.01], [6.242, 6.703, -14.006], [8.322, 4.658, -14.002], [8.32, 0.565, -13.996], [4.164, 0.565, -13.996], [2.086, 2.616, -13.97], [6.242, 2.613, -13.977], [6.242, 0.508, -12.394], [2.087, 0.511, -12.388], [8.323, 6.765, -12.404], [4.16, 6.765, -12.404], [4.168, 2.626, -12.278], [8.315, 2.626, -12.278], [6.242, 4.653, -12.111], [2.086, 4.635, -12.101], [8.318, 4.788, -10.846], [4.165, 4.788, -10.846], [2.084, 7.015, -10.41], [6.239, 7.024, -10.41], [6.239, 2.214, -10.344], [2.084, 2.218, -10.341], [8.313, 6.211, -8.663], [4.161, 6.211, -8.663], [4.16, 2.132, -8.615], [8.316, 2.133, -8.615], [0.004, 0.041, -7.282], [0.002, 4.156, -7.214], [4.16, 8.352, -7.282], [4.157, 4.156, -7.214], [6.237, -0.008, -5.925], [6.235, 4.164, -5.881], [2.081, -0.008, -5.925], [2.079, 4.165, -5.88], [6.233, 6.233, -4.298], [6.233, 2.078, -4.298], [2.078, 6.233, -4.298], [2.078, 2.078, -4.298], [0.0, 6.233, -2.695], [0.0, 2.078, -2.695], [4.156, 6.233, -2.695], [4.156, 2.078, -2.695], [0.0, 0.0, -1.348], [0.0, 4.156, -1.348], [4.156, 8.311, -1.348], [4.156, 4.156, -1.348], [6.233, 0.0, 0.0], [6.233, 4.156, 0.0], [2.078, 0.0, 0.0], [2.078, 4.156, 0.0], [6.233, 6.233, 1.603], [6.233, 2.078, 1.603], [2.078, 6.233, 1.603], [2.078, 2.078, 1.603], [0.0, 6.233, 3.206], [0.0, 2.078, 3.206], [4.156, 6.233, 3.206], [4.156, 2.078, 3.206], [0.0, 0.0, 4.554], [0.0, 4.156, 4.554], [4.156, 8.311, 4.554], [4.156, 4.156, 4.554], [6.233, 0.036, 5.906], [6.233, 4.11, 5.907], [2.078, 0.058, 5.898], [2.078, 4.087, 5.898], [2.077, 6.228, 7.383], [6.232, 6.229, 7.431], [6.232, 2.072, 7.588], [2.077, 2.071, 7.621], [0.015, 6.22, 9.098], [4.139, 6.219, 9.098], [4.168, 2.062, 9.196], [8.296, 2.063, 9.196], [8.212, 4.13, 10.694], [4.254, 4.129, 10.694], [4.252, -0.009, 10.693], [8.214, -0.009, 10.693], [2.077, 6.213, 10.845], [2.078, 0.002, 12.119], [2.078, 4.115, 12.117], [0.01, 2.056, 12.201], [4.144, 2.056, 12.201], [4.208, 6.214, 12.296], [6.233, 4.165, 12.247], [6.233, 8.265, 12.247], [8.257, 6.214, 12.296], [6.233, 2.062, 13.842], [2.078, 2.063, 13.889], [2.078, 6.216, 13.909], [0.015, 0.015, 13.95], [4.14, 0.014, 13.95], [0.017, 4.106, 13.948], [4.139, 4.106, 13.948], [6.233, 6.216, 13.975], [0.012, 6.217, 15.58], [2.078, 4.138, 15.556], [2.078, 8.297, 15.555], [4.144, 6.217, 15.58], [6.234, 0.007, 15.572], [6.234, 4.118, 15.568], [4.17, 2.062, 15.597], [8.297, 2.062, 15.597], [6.235, 6.215, 17.228], [4.156, 4.14, 17.243], [6.234, 2.065, 17.263], [4.154, 8.3, 17.24], [2.079, 6.215, 17.245], [8.313, 4.14, 17.242], [2.079, 2.065, 17.228], [8.315, 8.3, 17.24], [4.161, 6.223, 18.888], [2.079, 4.137, 18.9], [4.151, 2.065, 18.916], [2.079, 8.299, 18.893], [8.309, 6.223, 18.888], [6.235, 4.144, 18.904], [8.319, 2.065, 18.917], [6.235, 8.292, 18.895], [6.236, 6.215, 20.568], [4.155, 4.152, 20.565], [6.235, 2.064, 20.57], [4.156, 8.301, 20.559], [2.08, 6.214, 20.558], [8.316, 4.152, 20.565], [2.08, 2.064, 20.578], [8.314, 8.301, 20.559]]}}, {"contact_face": "(101)", "contact_strains_percent": [2.9, -1.9], "area_angstrom2": 51.8, "formula": "Al16As24In13Pt23Zn19", "electron_barrier_eV": 0.54, "hole_barrier_eV": 0.82, "interface_energy_J_per_m2": 0.68, "rough_electron_barriers_at_the_semiconductors_upper_and_lower_faces_from_the_field_in_its_middle_eV": [0.45, 0.63], "k_mesh": [6, 4, 1], "largest_force_eV_per_angstrom": 0.081, "relaxation_settled": true, "thickest_mixed_layer_angstrom": 0.4, "contact_atoms": 42, "contact_atoms_over_3.6_angstrom_from_the_semiconductors": 20, "structure_from_the_learned_potential": {"lattice_angstrom": [[4.156, 4.156, 0.0], [-8.311, 4.156, 0.0], [-3.895, 2.645, 37.453]], "species": ["Zn", "Zn", "Zn", "Pt", "Zn", "Pt", "Pt", "Pt", "Al", "Zn", "Pt", "Pt", "Zn", "Zn", "Pt", "Pt", "Al", "Al", "In", "As", "As", "As", "In", "In", "In", "As", "As", "As", "Al", "Al", "Al", "As", "As", "As", "In", "In", "In", "As", "As", "As", "Al", "Al", "Al", "As", "As", "As", "In", "In", "In", "As", "As", "As", "Al", "Al", "Al", "As", "As", "As", "In", "In", "In", "As", "As", "As", "Al", "Pt", "Al", "Al", "Pt", "Al", "Pt", "Pt", "Pt", "Pt", "Pt", "Zn", "Zn", "Zn", "Zn", "Pt", "Pt", "Pt", "Pt", "Zn", "Zn", "Zn", "Zn", "Pt", "Pt", "Pt", "Pt", "Zn", "Zn", "Zn", "Zn"], "cartesian_positions_angstrom": [[-1.901, 6.02, -17.748], [-3.976, 3.922, -17.717], [1.233, 2.887, -17.505], [-4.491, 6.512, -17.731], [-0.84, 0.804, -17.492], [0.722, 5.481, -17.686], [-1.369, 3.396, -17.642], [-6.564, 4.459, -17.669], [-0.519, 4.666, -15.631], [-3.556, 7.625, -15.53], [-3.088, 5.076, -15.498], [-5.116, 3.012, -15.485], [-5.694, 5.668, -15.453], [-2.567, 2.498, -15.407], [2.135, 4.104, -15.222], [-0.008, 2.055, -15.173], [-4.144, 4.089, -13.447], [-0.248, 0.44, -13.301], [0.247, 3.683, -13.046], [-6.288, 4.211, -12.057], [-2.155, 4.109, -11.883], [2.271, 4.194, -11.526], [-2.111, 6.289, -10.37], [-6.167, 6.083, -10.175], [-2.118, 2.205, -10.071], [-0.101, 6.252, -8.619], [-4.09, 6.218, -8.611], [0.037, 2.094, -8.595], [-4.153, 4.156, -7.246], [-0.001, 0.003, -7.26], [0.006, 4.172, -7.251], [-6.235, 4.161, -5.906], [2.083, 4.162, -5.909], [-2.073, 4.146, -5.905], [-2.078, 6.233, -4.298], [-6.233, 6.233, -4.298], [-2.078, 2.078, -4.298], [-4.156, 2.078, -2.695], [-4.156, 6.233, -2.695], [0.0, 2.078, -2.695], [-4.156, 4.156, -1.348], [0.0, 0.0, -1.348], [0.0, 4.156, -1.348], [-6.233, 4.156, 0.0], [2.078, 4.156, 0.0], [-2.078, 4.156, 0.0], [-2.078, 6.233, 1.603], [-6.233, 6.233, 1.603], [-2.078, 2.078, 1.603], [-4.156, 2.078, 3.206], [-4.156, 6.233, 3.206], [0.0, 2.078, 3.206], [-4.156, 4.156, 4.554], [0.0, 0.0, 4.554], [0.0, 4.156, 4.554], [-6.226, 4.14, 5.955], [2.085, 4.09, 5.88], [-2.094, 4.22, 5.911], [-2.056, 2.073, 7.357], [1.912, 2.061, 7.572], [-2.144, 6.248, 7.626], [0.123, 5.87, 9.003], [-4.292, 6.681, 9.18], [-0.192, 2.241, 9.298], [3.156, 4.301, 10.818], [0.57, 4.184, 10.837], [1.415, 1.592, 11.055], [-4.149, 2.77, 11.149], [-4.397, 5.191, 11.126], [-1.888, 4.825, 11.21], [-6.677, 3.202, 11.202], [2.111, 2.914, 13.013], [0.027, 0.753, 13.069], [-3.062, 3.818, 13.209], [-1.008, 5.936, 13.298], [-2.571, 1.288, 13.079], [-0.482, 3.311, 13.142], [-5.69, 4.412, 13.326], [-3.641, 6.465, 13.345], [-4.902, 5.689, 15.441], [0.323, 4.627, 15.377], [-6.956, 3.598, 15.464], [-1.75, 2.526, 15.321], [-4.353, 3.082, 15.518], [0.84, 2.039, 15.307], [-2.298, 5.136, 15.513], [2.912, 4.112, 15.334], [1.662, 3.271, 17.54], [-1.48, 6.424, 17.713], [-0.404, 1.201, 17.525], [-3.564, 4.351, 17.717], [-6.131, 4.851, 17.602], [-0.958, 3.792, 17.544], [-4.067, 6.923, 17.617], [-3.006, 1.741, 17.558]]}, "structure_relaxed_in_r2scan": {"lattice_angstrom": [[4.156, 4.156, 0.0], [-8.311, 4.156, 0.0], [-4.009, 2.76, 37.419]], "species": ["Zn", "Zn", "Zn", "Pt", "Zn", "Pt", "Pt", "Pt", "Al", "Zn", "Pt", "Pt", "Zn", "Zn", "Pt", "Pt", "Al", "Al", "In", "As", "As", "As", "In", "In", "In", "As", "As", "As", "Al", "Al", "Al", "As", "As", "As", "In", "In", "In", "As", "As", "As", "Al", "Al", "Al", "As", "As", "As", "In", "In", "In", "As", "As", "As", "Al", "Al", "Al", "As", "As", "As", "In", "In", "In", "As", "As", "As", "Al", "Pt", "Al", "Al", "Pt", "Al", "Pt", "Pt", "Pt", "Pt", "Pt", "Zn", "Zn", "Zn", "Zn", "Pt", "Pt", "Pt", "Pt", "Zn", "Zn", "Zn", "Zn", "Pt", "Pt", "Pt", "Pt", "Zn", "Zn", "Zn", "Zn"], "cartesian_positions_angstrom": [[-1.899, 6.014, -17.746], [-3.985, 3.917, -17.7], [1.218, 2.874, -17.527], [-4.5, 6.511, -17.694], [-0.83, 0.808, -17.518], [0.733, 5.472, -17.653], [-1.386, 3.392, -17.616], [-6.57, 4.46, -17.647], [-0.514, 4.66, -15.631], [-3.536, 7.607, -15.52], [-3.073, 5.059, -15.495], [-5.114, 3.002, -15.484], [-5.702, 5.653, -15.449], [-2.581, 2.485, -15.389], [2.162, 4.093, -15.268], [-0.031, 2.075, -15.189], [-4.15, 4.088, -13.46], [-0.283, 0.446, -13.319], [0.259, 3.701, -13.061], [-6.301, 4.224, -12.065], [-2.159, 4.123, -11.883], [2.265, 4.198, -11.512], [-2.116, 6.297, -10.377], [-6.171, 6.09, -10.18], [-2.12, 2.216, -10.077], [-0.104, 6.255, -8.615], [-4.094, 6.223, -8.604], [0.036, 2.098, -8.591], [-4.152, 4.157, -7.249], [-0.007, 0.007, -7.265], [0.005, 4.172, -7.257], [-6.237, 4.162, -5.903], [2.079, 4.164, -5.903], [-2.074, 4.148, -5.899], [-2.078, 6.233, -4.298], [-6.233, 6.233, -4.298], [-2.078, 2.078, -4.298], [-4.156, 2.078, -2.695], [-4.156, 6.233, -2.695], [0.0, 2.078, -2.695], [-4.156, 4.156, -1.348], [0.0, 0.0, -1.348], [0.0, 4.156, -1.348], [-6.233, 4.156, 0.0], [2.078, 4.156, 0.0], [-2.078, 4.156, 0.0], [-2.078, 6.233, 1.603], [-6.233, 6.233, 1.603], [-2.078, 2.078, 1.603], [-4.156, 2.078, 3.206], [-4.156, 6.233, 3.206], [0.0, 2.078, 3.206], [-4.156, 4.156, 4.554], [0.0, 0.0, 4.554], [0.0, 4.156, 4.554], [-6.231, 4.136, 5.94], [2.086, 4.112, 5.883], [-2.089, 4.238, 5.901], [-2.028, 2.104, 7.375], [1.921, 2.057, 7.561], [-2.132, 6.26, 7.646], [0.145, 5.882, 8.997], [-4.313, 6.685, 9.155], [-0.153, 2.206, 9.303], [3.152, 4.306, 10.808], [0.574, 4.168, 10.837], [1.394, 1.58, 11.117], [-4.168, 2.806, 11.124], [-4.407, 5.234, 11.141], [-1.9, 4.794, 11.216], [-6.668, 3.168, 11.21], [2.146, 2.845, 13.075], [0.025, 0.707, 13.078], [-3.048, 3.789, 13.206], [-0.949, 5.895, 13.251], [-2.537, 1.252, 13.028], [-0.464, 3.267, 13.117], [-5.676, 4.362, 13.317], [-3.592, 6.436, 13.348], [-4.888, 5.664, 15.405], [0.358, 4.582, 15.345], [-6.932, 3.569, 15.446], [-1.735, 2.497, 15.304], [-4.338, 3.044, 15.506], [0.843, 2.0, 15.316], [-2.267, 5.115, 15.485], [2.941, 4.096, 15.363], [1.61, 3.302, 17.542], [-1.527, 6.462, 17.686], [-0.442, 1.237, 17.531], [-3.595, 4.382, 17.662], [-6.157, 4.881, 17.586], [-0.996, 3.827, 17.524], [-4.108, 6.949, 17.603], [-3.045, 1.772, 17.554]]}}, {"contact_face": "(111)", "contact_strains_percent": [3.5, 2.9], "area_angstrom2": 69.1, "formula": "Al20As32In16Pt32Zn28", "electron_barrier_eV": 0.54, "hole_barrier_eV": 0.82, "interface_energy_J_per_m2": 0.61, "rough_electron_barriers_at_the_semiconductors_upper_and_lower_faces_from_the_field_in_its_middle_eV": [0.66, 0.41], "k_mesh": [4, 4, 1], "largest_force_eV_per_angstrom": 0.045, "relaxation_settled": true, "thickest_mixed_layer_angstrom": 0.0, "contact_atoms": 60, "contact_atoms_over_3.6_angstrom_from_the_semiconductors": 36, "structure_from_the_learned_potential": {"lattice_angstrom": [[8.311, 0.0, 0.0], [0.0, 8.311, 0.0], [-3.09, 2.05, 37.437]], "species": ["Zn", "Zn", "Zn", "Zn", "Pt", "Pt", "Pt", "Pt", "Zn", "Zn", "Zn", "Zn", "Pt", "Pt", "Pt", "Pt", "Al", "Al", "Al", "Al", "As", "As", "As", "As", "In", "In", "In", "In", "As", "As", "As", "As", "Al", "Al", "Al", "Al", "As", "As", "As", "As", "In", "In", "In", "In", "As", "As", "As", "As", "Al", "Al", "Al", "Al", "As", "As", "As", "As", "In", "In", "In", "In", "As", "As", "As", "As", "Al", "Al", "Al", "Al", "As", "As", "As", "As", "In", "In", "In", "In", "As", "As", "As", "As", "Al", "Al", "Al", "Al", "Pt", "Pt", "Pt", "Pt", "Zn", "Zn", "Zn", "Zn", "Pt", "Pt", "Pt", "Pt", "Zn", "Zn", "Zn", "Zn", "Pt", "Pt", "Pt", "Pt", "Zn", "Zn", "Zn", "Zn", "Pt", "Pt", "Pt", "Pt", "Zn", "Zn", "Zn", "Zn", "Pt", "Pt", "Pt", "Pt", "Zn", "Zn", "Zn", "Zn", "Pt", "Pt", "Pt", "Pt"], "cartesian_positions_angstrom": [[1.692, 3.126, -16.658], [1.692, 7.281, -16.658], [5.849, 1.045, -16.657], [5.849, 5.2, -16.657], [4.237, 7.27, -15.77], [4.237, 3.114, -15.77], [0.081, 1.049, -15.766], [0.081, 5.204, -15.766], [2.728, 5.193, -14.947], [2.728, 1.037, -14.947], [6.884, 3.128, -14.943], [6.884, 7.284, -14.943], [5.267, 1.147, -14.064], [5.267, 5.303, -14.064], [1.119, 3.018, -14.063], [1.119, 7.174, -14.063], [4.213, 7.383, -13.254], [4.212, 3.227, -13.254], [0.069, 0.939, -13.249], [0.07, 5.095, -13.248], [6.373, 4.627, -11.891], [6.373, 0.472, -11.891], [2.215, 3.703, -11.884], [2.215, 7.858, -11.884], [2.06, 1.742, -10.204], [2.06, 5.898, -10.204], [6.216, 6.59, -10.212], [6.216, 2.434, -10.212], [8.298, 6.236, -8.619], [8.298, 2.081, -8.619], [4.148, 2.087, -8.62], [4.148, 6.242, -8.62], [0.004, 0.004, -7.249], [0.004, 4.159, -7.249], [4.161, 8.32, -7.25], [4.161, 4.164, -7.25], [6.238, -0.014, -5.912], [6.238, 4.142, -5.912], [2.082, 0.015, -5.913], [2.082, 4.17, -5.913], [6.233, 6.233, -4.298], [6.233, 2.078, -4.298], [2.078, 6.233, -4.298], [2.078, 2.078, -4.298], [0.0, 6.233, -2.695], [0.0, 2.078, -2.695], [4.156, 6.233, -2.695], [4.156, 2.078, -2.695], [0.0, 0.0, -1.348], [0.0, 4.156, -1.348], [4.156, 8.311, -1.348], [4.156, 4.156, -1.348], [6.233, 0.0, 0.0], [6.233, 4.156, 0.0], [2.078, 0.0, 0.0], [2.078, 4.156, 0.0], [6.233, 6.233, 1.603], [6.233, 2.078, 1.603], [2.078, 6.233, 1.603], [2.078, 2.078, 1.603], [0.0, 6.233, 3.206], [0.0, 2.078, 3.206], [4.156, 6.233, 3.206], [4.156, 2.078, 3.206], [0.0, 0.0, 4.554], [0.0, 4.156, 4.554], [4.156, 8.311, 4.554], [4.156, 4.156, 4.554], [6.233, -0.075, 5.906], [6.233, 4.081, 5.906], [2.076, 0.062, 5.907], [2.076, 4.218, 5.907], [2.186, 2.16, 7.527], [2.186, 6.315, 7.527], [6.342, 1.982, 7.526], [6.342, 6.137, 7.526], [4.182, 5.635, 9.118], [4.182, 1.479, 9.118], [0.028, 6.799, 9.124], [0.028, 2.643, 9.124], [4.825, 3.35, 10.582], [0.674, 4.93, 10.584], [0.675, 0.775, 10.584], [4.825, 7.505, 10.582], [3.144, 5.107, 11.427], [7.296, 3.176, 11.424], [7.296, 7.332, 11.424], [3.144, 0.951, 11.427], [6.056, 1.058, 12.296], [6.057, 5.214, 12.296], [1.902, 7.223, 12.298], [1.903, 3.068, 12.299], [0.435, 5.201, 13.064], [0.434, 1.046, 13.064], [4.591, 3.076, 13.063], [4.591, 7.231, 13.063], [7.114, 3.11, 13.997], [2.958, 1.012, 13.998], [2.959, 5.168, 13.998], [7.114, 7.266, 13.997], [5.483, 1.025, 14.853], [1.327, 3.092, 14.854], [5.483, 5.18, 14.854], [1.327, 7.247, 14.854], [3.918, 7.256, 15.662], [8.073, 1.021, 15.663], [3.918, 3.1, 15.662], [8.073, 5.177, 15.663], [6.495, 3.099, 16.528], [2.34, 5.17, 16.528], [6.495, 7.255, 16.528], [2.34, 1.014, 16.528], [4.92, 1.022, 17.388], [0.764, 3.097, 17.388], [4.92, 5.178, 17.388], [0.764, 7.252, 17.388], [7.508, 5.166, 18.234], [3.353, 7.257, 18.234], [7.508, 1.01, 18.234], [3.353, 3.102, 18.234], [5.932, 3.098, 19.083], [1.777, 5.174, 19.081], [5.932, 7.254, 19.083], [1.777, 1.018, 19.081], [0.205, 7.234, 19.929], [4.36, 1.031, 19.931], [0.205, 3.078, 19.929], [4.36, 5.186, 19.931]]}, "structure_relaxed_in_r2scan": {"lattice_angstrom": [[8.311, 0.0, 0.0], [0.0, 8.311, 0.0], [-3.055, 2.057, 37.405]], "species": ["Zn", "Zn", "Zn", "Zn", "Pt", "Pt", "Pt", "Pt", "Zn", "Zn", "Zn", "Zn", "Pt", "Pt", "Pt", "Pt", "Al", "Al", "Al", "Al", "As", "As", "As", "As", "In", "In", "In", "In", "As", "As", "As", "As", "Al", "Al", "Al", "Al", "As", "As", "As", "As", "In", "In", "In", "In", "As", "As", "As", "As", "Al", "Al", "Al", "Al", "As", "As", "As", "As", "In", "In", "In", "In", "As", "As", "As", "As", "Al", "Al", "Al", "Al", "As", "As", "As", "As", "In", "In", "In", "In", "As", "As", "As", "As", "Al", "Al", "Al", "Al", "Pt", "Pt", "Pt", "Pt", "Zn", "Zn", "Zn", "Zn", "Pt", "Pt", "Pt", "Pt", "Zn", "Zn", "Zn", "Zn", "Pt", "Pt", "Pt", "Pt", "Zn", "Zn", "Zn", "Zn", "Pt", "Pt", "Pt", "Pt", "Zn", "Zn", "Zn", "Zn", "Pt", "Pt", "Pt", "Pt", "Zn", "Zn", "Zn", "Zn", "Pt", "Pt", "Pt", "Pt"], "cartesian_positions_angstrom": [[1.634, 3.125, -16.652], [1.634, 7.28, -16.652], [5.79, 1.033, -16.651], [5.79, 5.189, -16.651], [4.176, 7.256, -15.761], [4.176, 3.1, -15.761], [0.02, 1.058, -15.758], [0.02, 5.213, -15.758], [2.715, 5.172, -14.922], [2.715, 1.016, -14.922], [6.872, 3.141, -14.919], [6.872, 7.297, -14.919], [5.288, 1.143, -14.071], [5.288, 5.298, -14.071], [1.136, 3.014, -14.071], [1.136, 7.17, -14.071], [4.246, 7.375, -13.259], [4.246, 3.219, -13.259], [0.098, 0.938, -13.255], [0.098, 5.094, -13.255], [6.41, 4.616, -11.887], [6.41, 0.46, -11.887], [2.253, 3.704, -11.884], [2.253, 7.86, -11.884], [2.07, 1.729, -10.226], [2.07, 5.885, -10.226], [6.226, 6.591, -10.23], [6.226, 2.435, -10.23], [8.308, 6.24, -8.626], [8.308, 2.084, -8.626], [4.155, 2.074, -8.627], [4.155, 6.23, -8.627], [0.01, 0.006, -7.261], [0.01, 4.162, -7.261], [4.166, 8.308, -7.261], [4.166, 4.152, -7.261], [6.242, -0.013, -5.907], [6.242, 4.143, -5.907], [2.087, 0.014, -5.907], [2.087, 4.169, -5.907], [6.233, 6.233, -4.298], [6.233, 2.078, -4.298], [2.078, 6.233, -4.298], [2.078, 2.078, -4.298], [0.0, 6.233, -2.695], [0.0, 2.078, -2.695], [4.156, 6.233, -2.695], [4.156, 2.078, -2.695], [0.0, 0.0, -1.348], [0.0, 4.156, -1.348], [4.156, 8.311, -1.348], [4.156, 4.156, -1.348], [6.233, 0.0, 0.0], [6.233, 4.156, 0.0], [2.078, 0.0, 0.0], [2.078, 4.156, 0.0], [6.233, 6.233, 1.603], [6.233, 2.078, 1.603], [2.078, 6.233, 1.603], [2.078, 2.078, 1.603], [0.0, 6.233, 3.206], [0.0, 2.078, 3.206], [4.156, 6.233, 3.206], [4.156, 2.078, 3.206], [0.0, 0.0, 4.554], [0.0, 4.156, 4.554], [4.156, 8.311, 4.554], [4.156, 4.156, 4.554], [6.234, -0.094, 5.909], [6.234, 4.062, 5.91], [2.078, 0.084, 5.91], [2.078, 4.24, 5.91], [2.202, 2.188, 7.539], [2.202, 6.344, 7.54], [6.356, 1.956, 7.539], [6.356, 6.112, 7.539], [4.206, 5.661, 9.117], [4.206, 1.506, 9.117], [0.051, 6.777, 9.12], [0.051, 2.621, 9.12], [4.849, 3.353, 10.601], [0.694, 4.925, 10.601], [0.694, 0.769, 10.601], [4.849, 7.509, 10.602], [3.17, 5.089, 11.437], [7.324, 3.189, 11.438], [7.324, 7.345, 11.438], [3.17, 0.934, 11.437], [6.049, 1.064, 12.298], [6.049, 5.22, 12.298], [1.894, 7.214, 12.298], [1.894, 3.058, 12.298], [0.44, 5.192, 13.077], [0.44, 1.036, 13.077], [4.595, 3.085, 13.077], [4.595, 7.241, 13.077], [7.112, 3.121, 13.998], [2.956, 1.0, 13.998], [2.956, 5.156, 13.998], [7.112, 7.276, 13.998], [5.474, 1.036, 14.874], [1.318, 3.083, 14.873], [5.474, 5.191, 14.874], [1.318, 7.239, 14.873], [3.905, 7.261, 15.654], [8.06, 1.013, 15.653], [3.905, 3.106, 15.654], [8.06, 5.169, 15.653], [6.488, 3.098, 16.531], [2.333, 5.175, 16.531], [6.488, 7.254, 16.531], [2.333, 1.02, 16.531], [4.903, 1.022, 17.388], [0.747, 3.096, 17.387], [4.903, 5.177, 17.388], [0.747, 7.251, 17.387], [7.497, 5.174, 18.218], [3.341, 7.253, 18.219], [7.497, 1.019, 18.218], [3.341, 3.098, 18.219], [5.908, 3.103, 19.07], [1.753, 5.169, 19.069], [5.908, 7.259, 19.07], [1.753, 1.013, 19.069], [0.167, 7.236, 19.914], [4.322, 1.036, 19.916], [0.167, 3.081, 19.914], [4.322, 5.191, 19.916]]}}, {"contact_face": "(001)", "contact_strains_percent": [-2.9, -2.9], "area_angstrom2": 69.1, "formula": "Al21As32In17Pt46Zn36", "electron_barrier_eV": 0.53, "hole_barrier_eV": 0.83, "interface_energy_J_per_m2": 0.67, "rough_electron_barriers_at_the_semiconductors_upper_and_lower_faces_from_the_field_in_its_middle_eV": [0.67, 0.38], "k_mesh": [4, 4, 1], "largest_force_eV_per_angstrom": 0.06, "relaxation_settled": true, "thickest_mixed_layer_angstrom": 1.1, "contact_atoms": 82, "contact_atoms_over_3.6_angstrom_from_the_semiconductors": 55, "structure_from_the_learned_potential": {"lattice_angstrom": [[8.311, 0.0, 0.0], [0.0, 8.311, 0.0], [1.686, 0.752, 42.344]], "species": ["Zn", "Zn", "Zn", "Zn", "Zn", "Zn", "Zn", "Zn", "Zn", "Pt", "Pt", "Pt", "Pt", "Pt", "Pt", "Pt", "Pt", "Pt", "Al", "As", "Al", "Al", "Al", "As", "Pt", "As", "As", "In", "In", "In", "In", "As", "As", "As", "As", "Al", "Al", "Al", "Al", "As", "As", "As", "As", "In", "In", "In", "In", "As", "As", "As", "As", "Al", "Al", "Al", "Al", "As", "As", "As", "As", "In", "In", "In", "In", "As", "As", "As", "As", "Al", "Al", "Al", "Al", "As", "As", "As", "As", "In", "In", "In", "In", "As", "As", "As", "As", "Al", "In", "Al", "Al", "Al", "Al", "Pt", "Pt", "Pt", "Pt", "Pt", "Pt", "Pt", "Pt", "Pt", "Zn", "Zn", "Zn", "Zn", "Zn", "Zn", "Zn", "Zn", "Zn", "Pt", "Pt", "Pt", "Pt", "Pt", "Pt", "Pt", "Pt", "Pt", "Zn", "Zn", "Zn", "Zn", "Zn", "Zn", "Zn", "Zn", "Zn", "Pt", "Pt", "Pt", "Pt", "Pt", "Pt", "Pt", "Pt", "Pt", "Zn", "Zn", "Zn", "Zn", "Zn", "Zn", "Zn", "Zn", "Zn", "Pt", "Pt", "Pt", "Pt", "Pt", "Pt", "Pt", "Pt", "Pt"], "cartesian_positions_angstrom": [[6.208, 6.219, -17.049], [3.448, 6.206, -16.988], [0.651, 6.211, -16.971], [3.423, 0.725, -16.955], [3.424, 3.46, -16.935], [6.221, 0.731, -16.923], [0.642, 0.742, -16.899], [6.217, 3.446, -16.908], [0.637, 3.428, -16.882], [2.06, 7.6, -15.22], [4.815, 7.601, -15.227], [7.596, 7.602, -15.182], [2.055, 4.873, -15.157], [7.582, 4.87, -15.134], [4.833, 4.886, -15.123], [4.788, 2.098, -15.132], [2.022, 2.12, -14.859], [7.506, 2.069, -14.688], [3.537, 0.522, -13.538], [6.196, 6.316, -13.525], [0.64, 0.456, -13.517], [3.631, 3.656, -13.419], [0.54, 3.729, -13.402], [5.952, 1.458, -12.773], [6.17, 4.002, -12.478], [2.078, 0.038, -11.61], [2.087, 4.101, -11.58], [6.225, 5.614, -10.367], [6.268, 2.465, -10.254], [2.078, 6.23, -10.091], [2.092, 2.066, -9.983], [8.207, 6.233, -8.677], [4.258, 6.233, -8.671], [4.261, 2.1, -8.578], [8.245, 2.101, -8.563], [-0.052, -0.013, -7.268], [-0.011, 4.195, -7.23], [4.213, 8.305, -7.27], [4.174, 4.186, -7.234], [6.236, -0.009, -5.883], [6.236, 4.165, -5.886], [2.081, -0.01, -5.968], [2.082, 4.164, -5.918], [6.233, 6.233, -4.298], [6.233, 2.078, -4.298], [2.078, 6.233, -4.298], [2.078, 2.078, -4.298], [0.0, 6.233, -2.695], [0.0, 2.078, -2.695], [4.156, 6.233, -2.695], [4.156, 2.078, -2.695], [0.0, 0.0, -1.348], [0.0, 4.156, -1.348], [4.156, 8.311, -1.348], [4.156, 4.156, -1.348], [6.233, 0.0, 0.0], [6.233, 4.156, 0.0], [2.078, 0.0, 0.0], [2.078, 4.156, 0.0], [6.233, 6.233, 1.603], [6.233, 2.078, 1.603], [2.078, 6.233, 1.603], [2.078, 2.078, 1.603], [0.0, 6.233, 3.206], [0.0, 2.078, 3.206], [4.156, 6.233, 3.206], [4.156, 2.078, 3.206], [0.0, 0.0, 4.554], [0.0, 4.156, 4.554], [4.156, 8.311, 4.554], [4.156, 4.156, 4.554], [6.232, 0.076, 5.912], [6.224, 4.228, 5.881], [2.089, -0.06, 5.972], [2.079, 4.021, 5.878], [6.193, 6.32, 7.49], [2.108, 6.069, 7.465], [6.278, 2.175, 7.49], [2.182, 2.008, 7.605], [0.042, 2.346, 9.064], [8.267, 6.052, 9.053], [4.293, 2.337, 9.164], [4.136, 6.026, 9.136], [8.093, 4.214, 10.868], [2.646, 7.171, 10.915], [4.661, 4.28, 10.934], [8.016, 1.43, 11.204], [7.866, 6.993, 11.194], [4.836, 1.304, 11.234], [6.425, 2.894, 12.418], [6.427, 5.563, 12.55], [6.465, 0.067, 12.645], [0.985, 5.567, 12.686], [1.007, 0.055, 12.724], [0.952, 2.868, 12.783], [3.662, 2.86, 12.828], [3.708, 5.58, 12.883], [3.728, 0.069, 13.004], [7.844, 4.229, 14.521], [7.876, 6.963, 14.53], [7.867, 1.457, 14.529], [5.168, 6.947, 14.576], [5.127, 4.201, 14.589], [5.149, 1.502, 14.597], [2.299, 1.474, 14.632], [2.314, 4.232, 14.647], [2.298, 6.954, 14.661], [3.727, 2.83, 16.404], [3.735, 0.058, 16.35], [3.734, 5.599, 16.402], [0.938, 2.833, 16.389], [0.938, 0.06, 16.37], [0.932, 5.597, 16.393], [6.51, 2.834, 16.344], [6.508, 0.059, 16.334], [6.504, 5.597, 16.363], [5.12, 4.216, 18.188], [5.119, 1.433, 18.172], [5.118, 6.998, 18.177], [2.336, 4.216, 18.191], [2.339, 1.434, 18.177], [2.342, 6.996, 18.179], [7.874, 4.214, 18.2], [7.874, 1.439, 18.185], [7.872, 6.994, 18.19], [3.728, 2.824, 19.983], [3.729, 0.058, 19.989], [3.729, 5.602, 19.985], [0.958, 2.824, 19.99], [0.959, 0.058, 19.99], [0.958, 5.603, 19.985], [6.495, 2.824, 19.978], [6.496, 0.059, 19.996], [6.496, 5.602, 19.99], [5.106, 4.203, 21.791], [5.105, 1.453, 21.804], [5.11, 6.986, 21.801], [2.348, 4.208, 21.785], [2.349, 1.448, 21.798], [2.342, 6.986, 21.801], [7.885, 4.21, 21.782], [7.885, 1.445, 21.794], [7.891, 6.987, 21.801], [3.716, 2.832, 23.652], [3.728, 0.059, 23.605], [3.728, 5.585, 23.591], [0.958, 2.83, 23.608], [0.969, 0.073, 23.606], [0.968, 5.575, 23.595], [6.506, 2.831, 23.592], [6.501, 0.067, 23.592], [6.502, 5.58, 23.577]]}, "structure_relaxed_in_r2scan": {"lattice_angstrom": [[8.311, 0.0, 0.0], [0.0, 8.311, 0.0], [1.665, 0.754, 42.303]], "species": ["Zn", "Zn", "Zn", "Zn", "Zn", "Zn", "Zn", "Zn", "Zn", "Pt", "Pt", "Pt", "Pt", "Pt", "Pt", "Pt", "Pt", "Pt", "Al", "As", "Al", "Al", "Al", "As", "Pt", "As", "As", "In", "In", "In", "In", "As", "As", "As", "As", "Al", "Al", "Al", "Al", "As", "As", "As", "As", "In", "In", "In", "In", "As", "As", "As", "As", "Al", "Al", "Al", "Al", "As", "As", "As", "As", "In", "In", "In", "In", "As", "As", "As", "As", "Al", "Al", "Al", "Al", "As", "As", "As", "As", "In", "In", "In", "In", "As", "As", "As", "As", "Al", "In", "Al", "Al", "Al", "Al", "Pt", "Pt", "Pt", "Pt", "Pt", "Pt", "Pt", "Pt", "Pt", "Zn", "Zn", "Zn", "Zn", "Zn", "Zn", "Zn", "Zn", "Zn", "Pt", "Pt", "Pt", "Pt", "Pt", "Pt", "Pt", "Pt", "Pt", "Zn", "Zn", "Zn", "Zn", "Zn", "Zn", "Zn", "Zn", "Zn", "Pt", "Pt", "Pt", "Pt", "Pt", "Pt", "Pt", "Pt", "Pt", "Zn", "Zn", "Zn", "Zn", "Zn", "Zn", "Zn", "Zn", "Zn", "Pt", "Pt", "Pt", "Pt", "Pt", "Pt", "Pt", "Pt", "Pt"], "cartesian_positions_angstrom": [[6.22, 6.218, -17.044], [3.469, 6.205, -16.983], [0.659, 6.211, -16.971], [3.431, 0.716, -16.962], [3.438, 3.468, -16.942], [6.24, 0.73, -16.914], [0.664, 0.74, -16.905], [6.235, 3.445, -16.896], [0.654, 3.421, -16.887], [2.072, 7.589, -15.232], [4.825, 7.62, -15.242], [7.614, 7.617, -15.213], [2.066, 4.87, -15.18], [7.608, 4.86, -15.15], [4.84, 4.872, -15.126], [4.773, 2.095, -15.175], [2.024, 2.109, -14.827], [7.509, 2.063, -14.602], [3.534, 0.507, -13.557], [6.214, 6.299, -13.607], [0.663, 0.426, -13.538], [3.595, 3.654, -13.461], [0.59, 3.737, -13.444], [5.88, 1.476, -12.784], [6.118, 4.012, -12.469], [2.079, 0.016, -11.61], [2.085, 4.114, -11.579], [6.227, 5.601, -10.364], [6.228, 2.413, -10.282], [2.082, 6.225, -10.09], [2.079, 2.06, -10.018], [8.208, 6.237, -8.662], [4.258, 6.238, -8.653], [4.237, 2.095, -8.571], [8.225, 2.096, -8.581], [-0.054, -0.01, -7.271], [-0.02, 4.186, -7.247], [4.205, 8.305, -7.266], [4.167, 4.183, -7.243], [6.233, -0.005, -5.871], [6.231, 4.163, -5.878], [2.075, -0.004, -5.948], [2.073, 4.164, -5.913], [6.233, 6.233, -4.298], [6.233, 2.078, -4.298], [2.078, 6.233, -4.298], [2.078, 2.078, -4.298], [0.0, 6.233, -2.695], [0.0, 2.078, -2.695], [4.156, 6.233, -2.695], [4.156, 2.078, -2.695], [0.0, 0.0, -1.348], [0.0, 4.156, -1.348], [4.156, 8.311, -1.348], [4.156, 4.156, -1.348], [6.233, 0.0, 0.0], [6.233, 4.156, 0.0], [2.078, 0.0, 0.0], [2.078, 4.156, 0.0], [6.233, 6.233, 1.603], [6.233, 2.078, 1.603], [2.078, 6.233, 1.603], [2.078, 2.078, 1.603], [0.0, 6.233, 3.206], [0.0, 2.078, 3.206], [4.156, 6.233, 3.206], [4.156, 2.078, 3.206], [0.0, 0.0, 4.554], [0.0, 4.156, 4.554], [4.156, 8.311, 4.554], [4.156, 4.156, 4.554], [6.233, 0.081, 5.915], [6.224, 4.224, 5.886], [2.089, -0.063, 5.965], [2.078, 4.024, 5.872], [6.186, 6.323, 7.508], [2.102, 6.06, 7.486], [6.273, 2.177, 7.53], [2.188, 2.012, 7.61], [0.06, 2.35, 9.069], [8.262, 6.052, 9.061], [4.27, 2.348, 9.182], [4.132, 6.011, 9.147], [8.089, 4.216, 10.911], [2.682, 7.162, 10.967], [4.68, 4.29, 10.995], [8.023, 1.432, 11.219], [7.876, 6.996, 11.22], [4.824, 1.297, 11.258], [6.419, 2.895, 12.367], [6.436, 5.576, 12.566], [6.463, 0.072, 12.649], [1.0, 5.57, 12.678], [1.015, 0.07, 12.745], [0.95, 2.868, 12.804], [3.656, 2.854, 12.851], [3.72, 5.572, 12.939], [3.732, 0.08, 13.054], [7.843, 4.23, 14.52], [7.881, 6.961, 14.515], [7.861, 1.463, 14.525], [5.185, 6.944, 14.573], [5.14, 4.188, 14.6], [5.159, 1.523, 14.599], [2.294, 1.486, 14.649], [2.307, 4.225, 14.652], [2.298, 6.95, 14.672], [3.724, 2.836, 16.423], [3.739, 0.061, 16.344], [3.738, 5.598, 16.401], [0.931, 2.835, 16.398], [0.94, 0.063, 16.36], [0.933, 5.599, 16.383], [6.513, 2.833, 16.345], [6.503, 0.06, 16.322], [6.505, 5.605, 16.357], [5.123, 4.217, 18.177], [5.119, 1.435, 18.161], [5.118, 6.998, 18.163], [2.333, 4.221, 18.18], [2.338, 1.432, 18.166], [2.342, 6.997, 18.164], [7.871, 4.218, 18.185], [7.874, 1.433, 18.17], [7.873, 6.996, 18.165], [3.723, 2.83, 19.982], [3.73, 0.062, 19.977], [3.727, 5.605, 19.972], [0.951, 2.825, 19.975], [0.956, 0.056, 19.97], [0.953, 5.603, 19.967], [6.493, 2.827, 19.959], [6.496, 0.059, 19.975], [6.497, 5.604, 19.977], [5.106, 4.206, 21.772], [5.102, 1.456, 21.78], [5.109, 6.986, 21.776], [2.338, 4.211, 21.765], [2.343, 1.447, 21.773], [2.338, 6.986, 21.774], [7.885, 4.21, 21.765], [7.886, 1.444, 21.772], [7.889, 6.987, 21.782], [3.718, 2.837, 23.624], [3.721, 0.061, 23.572], [3.721, 5.594, 23.555], [0.951, 2.83, 23.581], [0.962, 0.072, 23.569], [0.962, 5.579, 23.569], [6.509, 2.832, 23.562], [6.492, 0.07, 23.548], [6.497, 5.585, 23.547]]}}], "notes_on_the_results": {"notes": ["the search could add or remove atoms at the chemical potentials given, as if from a reservoir, and the interface energy includes what that gained; had the two crystals been their only source, with pure elements left over or the alloy's proportions shifted, the same cells would give 1.40 J/m², or less if those elements reacted in turn", "in cell 2 the thin contact has sheared, changed its structure or lost its order, as most atoms in its middle have left its crystal's sites, and the interface energy includes what that gained", "along (001) this ordered alloy is a stack of pure planes, and the search tried only three of each face's four endings, so which parent compound's layer meets the contact, and a surplus of up to a plane, may come from that limit or from only a slight preference"]}, "run_times": ["structure search with the learned potential PET-MAD, 6 runs (91 to 152 atoms): 460 to 799 s each on 16 vCPUs (AMD EPYC, Intel Xeon).", "r²SCAN relaxation in our DFT code, 4 runs (95 to 152 atoms): 73 to 210 s each on 16 vCPUs (AMD EPYC, Intel Xeon).", "r²SCAN single point in our DFT code (135 atoms): 790 s on 16 vCPUs (AMD EPYC).", "r²SCAN single point in our DFT code, 2 runs (95 to 128 atoms): 179 to 216 s each on 16 vCPUs (Intel Xeon).", "r²SCAN single point in our DFT code (152 atoms): 241 s on 60 vCPUs (AMD EPYC)."]}